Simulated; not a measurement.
{"formula": "TiVGaN", "space_group": "P-3m1", "property": "electric field gradients and quadrupole couplings", "method": {"name": "r²SCAN", "program": "dft", "known_error": "In our tests on 74 crystals, 83 quadrupole couplings of various elements lay typically 10% from the measured ones, and within 25% four times in five, though small ones can be far off."}, "notes": ["The gradients are for atoms at rest. Vzz is the tensor's principal value of largest size. A coupling is the size of eQVzz/h, for the isotope's tabulated quadrupole moment Q (Stone, IAEA, INDC(NDS)-0833, 2021). A site's number counts its element's sites in the structure's order."], "caution": "Some of these results are doubtful; see the notes after them.", "values": {"sites": {"Ti": {"Vzz_1e21_V_per_m2": 1.23, "asymmetry": 0.0, "isotope": "49Ti", "quadrupole_coupling_size_MHz": 7.33, "highest_NQR_line_MHz": 1.57}, "V": {"Vzz_1e21_V_per_m2": -0.87, "asymmetry": 0.0, "isotope": "51V", "quadrupole_coupling_size_MHz": 1.1, "highest_NQR_line_MHz": 0.235}, "Ga": {"Vzz_1e21_V_per_m2": -13.6, "asymmetry": 0.0, "Vzz_axis": "along c", "isotope": "69Ga", "quadrupole_coupling_size_MHz": 56.2, "highest_NQR_line_MHz": 28.1}, "N1": {"Vzz_1e21_V_per_m2": 0.3, "asymmetry": 0.0, "isotope": "14N", "quadrupole_coupling_size_MHz": 0.149, "highest_NQR_line_MHz": 0.112}, "N2": {"Vzz_1e21_V_per_m2": -0.11, "asymmetry": 0.0, "isotope": "14N", "quadrupole_coupling_size_MHz": 0.054, "highest_NQR_line_MHz": 0.041}}}, "structure": {"cell": {"a": 2.95, "c": 12.946}, "sites": [["Ti", "2d", "1/3", "2/3", 0.0906], ["V", "2d", "1/3", "2/3", 0.4189], ["Ga", "2d", "1/3", "2/3", 0.7418], ["N", "1a", 0, 0, 0], ["N", "1b", 0, 0, 0.5]], "relaxed_in": "r²SCAN", "starting_structure": "a calculated one, made by putting other elements into a structure from the Materials Project or the Crystallography Open Database and relaxing it with the learned potential PET-OMat"}, "ground_state": {"method": "r²SCAN", "program": "dft", "energy_above_hull_meV_per_atom": 37, "magnetic_order": "none"}, "notes_on_the_results": {"notes": ["By Löwdin's projections, Ga's p orbital along the axis of Vzz holds 1.06 electrons, and the two across it 0.68 each on average. These counts move charge from anions to cations, so they compare only between sites with like neighbours, and to about 0.03 electron. In our tests such counts followed large changes of a gradient, but not always those of about 10%.", "At Ti, V, N1 and N2, a coarser mesh of k-points may change the gradient by up to a quarter, or by 0.04 × 10²¹ V/m² where it is small."]}, "run_times": {"this_property": ["r²SCAN single point with electric field gradients, 2 runs (8 atoms): 9 s (2,420 k-points) and 14 s (4,500 k-points) on 16 vCPUs (AMD EPYC).", "r²SCAN single point (8 atoms, 1,152 k-points): 21 s on 4 vCPUs (AMD EPYC).", "Together these used 7.5 vCPU-minutes."]}}